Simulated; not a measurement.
{"material": "amorphous Hf₇₇Ge₉Ta₉Si₅ oxide", "family": "optical oxide films and glasses", "design": {"base": "Hf", "second": "Ta", "second_percent": 9, "third": "Si", "third_percent": 5, "fourth": "Ge", "fourth_percent": 9}, "nominal_atomic_percent": {"Ge": 2.96, "Hf": 25.29, "O": 67.16, "Si": 1.64, "Ta": 2.96}, "method": "One cell of this glass, which learned potentials quenched from the melt and DFT then relaxed. One cell's values scatter about the glass's. Springs kept the hot anions from pairing. So fast a quench leaves more disorder than a real glass has, and the composition may really crystallise or unmix. VASP then calculated the cells in r²SCAN+rVV10 at one k-point, without spin. A cell counts as relaxed if no force is over 0.15 eV/Å. A learned potential proposes how the ions follow a strain or a field, and directions in which it slides are pinned. That can leave one cell's modulus a fifth too high. The moduli are Voigt's averages, an upper bound. Neighbours are counted within 1.32 times the cation's usual distance to its three nearest anions, and their means are over the cations. The mean bond length averages each kind of bond's median. The formation energy is from the elements' crystals and molecules, whose runs had their own cutoff and k-meshes, with no correction. The electrons' responses are plain r²SCAN's. The spectrum is of independent electrons on a finer mesh, with the empty bands raised by HSE06's shift. Tauc's line is fitted where α is 30,000 to 200,000 per cm, and no gap is given where it ends well below the cells' lowest transitions. The index is at 633 nm, from ε∞ in a finite field, with that spectrum's dispersion.", "check_against_measurements": {"summary": "Against measurements on dense films and bulk glasses of oxides and oxynitrides, this method's mean error, and its root-mean-square error in a change, were: density 1% low and 5% (45 cases); Young's modulus 18% low and 21% (29 cases); index 1% high and 3% (34 cases); dielectric constant κ 3% low and 37% (76 cases); Tauc gap 13% low and 23% (31 cases, and 1 with no value). Over amorphous materials of all sorts, they were 1% high and 2% for 50 bond lengths, and 1% high and 13% for 53 coordination numbers. No formation energy or thermal conductivity was compared.", "properties": {"density": {"bar": "met", "least_change_taken_as_resolved": "12%"}, "Young's modulus": {"bar": "missed, with an error in a change of 21% (23% among films), against a bar of 11% and 64% for predicting no change", "least_change_taken_as_resolved": "26%"}, "refractive index": {"bar": "missed, with an error in a change of 4.1% among films, against a bar of 3.5% and 19% for predicting no change", "least_change_taken_as_resolved": "7%"}, "dielectric constant κ": {"bar": "missed, with an error in a change of 37% (45% among films), against a bar of 15% and 90% for predicting no change", "least_change_taken_as_resolved": "57%"}, "Tauc gap": {"bar": "missed, with an error in a change of 23%, against a bar of 9% and 39% for predicting no change", "least_change_taken_as_resolved": "26%"}, "mean bond length": {"bar": "missed, with an error in a change of 2.7% among films, against a bar of 2% and 22% for predicting no change", "least_change_taken_as_resolved": "4%"}, "mean coordination number": {"bar": "missed, with an error in a change of 13% (15% among films), against a bar of 10% and 69% for predicting no change", "least_change_taken_as_resolved": "17%"}}}, "atoms_in_the_cell": {"Ge": 3, "Hf": 25, "O": 65, "Si": 2, "Ta": 2}, "density_g_per_cm3": 8.5, "youngs_modulus_gpa": 142.929, "mean_coordination": 6.188, "mean_bond_length_angstrom": 2.058, "formation_energy_ev_per_atom": -3.44, "static_dielectric_constant": 17.205, "refractive_index": 2.04, "tauc_gap_ev": 5.31, "bulk_modulus_gpa": 130.218, "shear_modulus_gpa": 54.261, "electronic_dielectric_constant": 4.041, "hse06_gap_between_levels_at_gamma_ev": 4.995, "failures": [], "structure_from_the_learned_potential": {"cubic_cell_side_angstrom": 10.728, "positions_angstrom": {"Ge": [[1.456, 0.449, 8.206], [3.819, 3.132, 1.989], [9.739, 1.548, 1.48]], "Hf": [[9.255, 3.937, 3.906], [8.681, 3.323, 6.963], [3.518, 5.83, 6.987], [0.117, 3.417, 9.359], [8.72, 8.543, 7.432], [3.709, 1.669, 6.264], [0.286, 5.631, 6.424], [3.942, 9.501, 9.14], [5.773, 7.67, 5.287], [6.55, 0.294, 6.782], [1.963, 1.605, 0.343], [10.671, 8.301, 3.949], [6.705, 1.638, 3.654], [5.587, 4.906, 4.081], [8.136, 5.992, 9.486], [9.05, 0.447, 9.238], [4.737, 9.454, 2.174], [5.738, 3.824, 8.18], [2.681, 5.608, 10.096], [10.597, 6.025, 1.073], [2.66, 6.773, 2.74], [1.828, 0.81, 3.498], [6.04, 1.118, 0.097], [1.031, 7.842, 8.538], [2.971, 8.936, 5.723]], "O": [[10.119, 9.317, 8.815], [8.559, 10.684, 7.259], [0.425, 1.193, 9.518], [6.423, 5.306, 2.126], [3.081, 10.579, 2.458], [4.695, 9.133, 4.407], [4.973, 9.974, 0.055], [1.862, 5.437, 1.265], [4.63, 10.618, 7.485], [3.166, 4.591, 3.326], [7.593, 4.762, 7.918], [0.645, 7.454, 2.217], [0.861, 6.99, 10.285], [0.044, 6.555, 4.718], [2.064, 8.301, 4.099], [0.1, 10.568, 4.089], [2.097, 9.55, 7.726], [10.024, 6.911, 7.71], [9.194, 4.854, 5.69], [3.621, 7.867, 1.531], [5.404, 5.626, 6.023], [8.894, 8.284, 3.033], [1.702, 5.56, 8.328], [7.783, 0.363, 4.901], [2.62, 0.113, 5.307], [2.158, 4.888, 5.682], [5.434, 1.148, 5.232], [10.549, 2.865, 0.668], [6.353, 8.202, 2.073], [6.626, 2.863, 1.105], [6.896, 2.32, 7.09], [7.216, 3.577, 4.335], [8.821, 2.084, 2.87], [6.063, 0.413, 2.198], [8.583, 6.87, 0.603], [9.736, 8.98, 5.701], [4.397, 6.614, 3.931], [8.584, 0.681, 0.474], [2.029, 3.462, 10.11], [1.839, 7.292, 6.642], [4.299, 3.519, 6.763], [7.076, 6.485, 4.205], [4.024, 1.797, 0.758], [10.663, 3.828, 7.422], [2.537, 2.436, 4.741], [9.225, 5.357, 2.517], [2.466, 1.77, 7.785], [2.184, 2.487, 2.231], [4.322, 7.779, 6.766], [6.539, 5.005, 10.204], [0.55, 0.645, 1.686], [5.469, 2.42, 9.426], [4.372, 4.444, 0.858], [2.552, 0.02, 9.834], [6.922, 8.918, 6.391], [0.538, 3.856, 3.891], [7.528, 7.641, 8.713], [5.031, 2.979, 3.265], [3.111, 7.682, 9.322], [7.022, 0.25, 9.157], [9.056, 2.408, 8.804], [9.87, 5.021, 10.018], [4.278, 5.265, 8.765], [9.508, 2.235, 5.417], [0.23, 0.552, 6.911]], "Si": [[2.06, 3.939, 4.354], [6.054, 4.35, 0.859]], "Ta": [[9.669, 0.318, 5.548], [7.718, 7.032, 2.376]]}}, "structure_relaxed_by_dft": {"cubic_cell_side_angstrom": 10.624, "positions_angstrom": {"Ge": [[1.566, 0.494, 8.151], [3.871, 2.988, 1.963], [9.663, 1.768, 1.371]], "Hf": [[9.208, 3.853, 3.914], [8.644, 3.416, 6.914], [3.43, 6.076, 7.248], [0.375, 3.514, 9.159], [8.616, 8.426, 7.325], [3.739, 1.498, 6.06], [0.338, 5.592, 6.221], [3.96, 9.265, 8.731], [5.441, 7.779, 5.22], [6.564, 0.3, 6.684], [2.169, 1.37, 0.376], [10.301, 8.437, 3.696], [6.677, 1.493, 3.454], [5.504, 4.576, 4.438], [8.044, 5.976, 9.375], [9.128, 0.518, 9.037], [4.698, 9.188, 1.821], [5.663, 3.755, 7.958], [2.739, 5.484, 10.296], [10.374, 5.605, 1.066], [2.234, 6.753, 2.881], [1.886, 0.477, 3.359], [6.113, 1.013, 10.595], [0.87, 7.698, 8.714], [2.275, 8.545, 5.555]], "O": [[9.983, 9.168, 8.82], [8.547, 10.506, 7.128], [0.563, 1.295, 9.515], [6.35, 5.055, 2.256], [3.017, 10.474, 1.885], [5.036, 9.01, 3.771], [5.011, 9.787, 10.371], [1.775, 5.235, 1.513], [4.664, 0.068, 7.414], [3.342, 4.666, 3.628], [7.433, 4.781, 7.781], [0.3, 7.226, 2.221], [0.95, 6.862, 10.451], [0.728, 6.982, 4.687], [1.73, 8.936, 3.558], [10.54, 10.622, 3.898], [1.948, 9.404, 7.637], [9.855, 6.783, 7.66], [9.091, 5.027, 5.563], [3.457, 7.53, 1.604], [5.132, 5.773, 6.132], [8.401, 8.129, 3.222], [1.62, 5.297, 8.59], [7.837, 0.39, 4.816], [2.705, 10.54, 5.198], [2.298, 4.781, 5.993], [5.46, 0.933, 5.052], [10.249, 3.325, 0.816], [6.195, 7.813, 1.458], [6.61, 2.732, 1.136], [7.005, 2.26, 6.982], [7.197, 3.473, 4.446], [8.743, 2.085, 2.839], [6.111, 0.25, 2.001], [8.524, 6.677, 0.636], [9.897, 8.931, 5.676], [3.387, 7.158, 4.642], [8.564, 0.847, 0.346], [2.116, 3.354, 10.233], [1.649, 7.108, 6.911], [4.702, 3.321, 6.152], [6.498, 6.428, 4.146], [4.17, 1.754, 0.686], [0.028, 3.853, 7.218], [2.37, 2.329, 4.734], [9.028, 5.315, 2.631], [2.557, 1.832, 7.641], [2.262, 2.38, 2.267], [4.084, 8.124, 6.834], [6.543, 4.941, 10.182], [0.515, 0.776, 1.57], [5.535, 2.382, 9.247], [4.356, 4.371, 0.904], [2.628, 10.537, 9.617], [6.836, 8.817, 6.272], [0.64, 4.273, 4.18], [7.399, 7.65, 8.652], [5.001, 2.791, 3.293], [3.13, 7.381, 9.127], [7.109, 0.229, 8.957], [9.135, 2.502, 8.67], [9.806, 5.038, 9.743], [4.225, 5.004, 8.736], [9.547, 2.322, 5.375], [0.189, 0.673, 7.031]], "Si": [[2.191, 3.941, 4.575], [6.047, 4.226, 0.894]], "Ta": [[9.637, 0.414, 5.521], [7.442, 6.799, 2.306]]}}, "run_times": ["melt and quench on the learned potential PET-MAD-S 1.6 (with VASP's single points, to correct its pressure), 6 runs (97 to 101 atoms): 4,997 to 13,358 s each on 4 vCPUs (AMD EPYC, Intel Xeon).", "r²SCAN+rVV10 relaxation in VASP, 6 runs (97 to 101 atoms): 838 to 4,391 s each on 16 vCPUs (AMD EPYC, Intel Xeon).", "r²SCAN response to a field in VASP, 4 runs (97 to 101 atoms): 1,027 to 2,447 s each on 16 vCPUs (AMD EPYC, Intel Xeon).", "r²SCAN+rVV10 force constants in VASP, 4 runs (97 to 101 atoms): 886 to 1,942 s each on 16 vCPUs (AMD EPYC, Intel Xeon).", "r²SCAN+rVV10 elastic constants in VASP, 6 runs (97 to 101 atoms): 1,751 to 4,437 s each on 16 vCPUs (AMD EPYC).", "HSE06 levels in VASP, 4 runs (97 to 101 atoms): 177 to 385 s each on 16 vCPUs (AMD EPYC, Intel Xeon).", "r²SCAN optical spectrum in VASP, 4 runs (97 to 101 atoms): 836 to 1,036 s each on 16 vCPUs (AMD EPYC, Intel Xeon)."]}